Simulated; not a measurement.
{"formula": "Ca2V3O8", "space_group": "C2/m", "property": "pair of antisites", "of": {"defect": "Ca and V on each other's sites", "charge": 0}, "method": {"name": "r²SCAN+U (U = 1 eV on V) supercell, relaxed in a fixed cell", "program": "dft", "known_error": "It wasn't checked against measurement; in our tests larger cells changed it by up to 0.52 eV, and may change it by more where the two atoms aren't neighbours or leave their sites."}, "notes": ["Those differ slightly, which adds to the error of any difference between the runs, and can by itself fail a check.", "Two nearby atoms of unlike elements, from among Ca and V, were exchanged in a ferromagnetic supercell of 104 atoms that repeats every 11.5 Å, and all atoms were relaxed in the fixed cell.", "Only the neutral defect was calculated, though in a crystal with a gap a charged one may cost less.", "An element's sites are numbered in the order in which the structure lists them.", "The remaining notes are on the crystal's structure and ground state.", "r²SCAN+U can choose the wrong magnetic order, or give one to a crystal that really has none.", "A U can give moments to a compound with one d electron that really has none, as it does the metal SrVO₃, and VO₂, whose ions really pair."], "caution": "Some of these results are doubtful; see the notes after them.", "values": {"energy_to_exchange_two_nearby_atoms_eV": 2.57}, "structure": {"cell": {"a": 11.136, "b": 6.189, "c": 4.872, "beta": 111.26}, "sites": [["Ca", "4i", 0.2758, 0, 0.8403], ["V", "2a", 0, 0, 0], ["V", "4h", 0, 0.2707, 0.5], ["O", "4i", 0.0996, 0, 0.3934], ["O", "4i", 0.3975, 0, 0.5455], ["O", "8j", 0.1039, 0.2183, 0.8866]], "relaxed_in": "r²SCAN+U (U = 1 eV on V)", "starting_structure": "a calculated one from the Materials Project"}, "ground_state": {"method": "r²SCAN+U", "program": "dft", "energy_above_hull_meV_per_atom": 23, "magnetic_order": "ferromagnetic", "kind_of_order_is_decided_in_this_method": false}, "notes_on_the_results": {"notes": ["The cheapest pair is Ca–V2 (3.36 Å), whose exchange takes 2.57 eV.", "The mean distance to the atoms that were nearest to each site goes from 2.35 to 2.15 Å with V on Ca's site (6 O, which end at 1.95 to 2.50 Å) and from 1.87 to 2.23 Å with Ca on V2's site (4 O). Those atoms are each site's nearest before the swap, and needn't be so afterwards. The distances that shorten by 0.4 Å or more, to under 3.6 Å, are 1 O–V from 2.42 to 1.95 Å and 1 O–O from 3.90 to 3.43 Å.", "The exchanged atoms' moments: V +1.5 μB, against +0.8 on its own site. Each is counted in a sphere whose size follows the atom's shortest bond, so part of a change can come from that. The crystal's gap in r²SCAN+U is 0.96 eV, and the swap leaves no level deep in it, and no free electrons or holes. Its filled levels lie up to about 0.1 eV above the valence band.", "With a U, electrons can settle in several states. Those beside the swap weren't fully searched, and no start moved an electron between atoms, so a lower state may have been missed.", "A learned potential (PET-OMat) gave DFT its first guesses, and found no other low minimum by pushing the atoms around this pair, leaving aside any in which it goes back. Also relaxed: Ca–V2 (3.57 Å), 0.07 eV higher; Ca–V2 (3.74 Å), 0.42 eV higher; Ca–V1 (3.43 Å), 0.85 eV higher. A further pair was relaxed only with that potential, which puts Ca–V1 (3.87 Å) higher, though it can misrank them.", "The remaining notes are on the crystal's structure and ground state.", "The magnetic order is undecided, since the lowest states are too close to rank with confidence.", "The gap depends on the order: in r²SCAN+U and on the same k-points, another state, with opposed spins and no net moment, has a gap that is 0.08 eV wider."]}, "run_times": {"this_property": ["The learned potential PET-OMat, relaxations of a supercell with an antisite pair (104 atoms, 5 defect positions): 67 s on 16 vCPUs (Intel Xeon).", "r²SCAN+U relaxation in a fixed cell, 5 runs (104 atoms, 2×2×2 k-mesh, spin-polarised): from 2.6 min (6 steps) to 4.5 min (8 steps) on 16 vCPUs (AMD EPYC), summing to 18 min.", "r²SCAN+U single point (104 atoms, 2×2×2 k-mesh, spin-polarised): 8.0 min on 16 vCPUs (AMD EPYC).", "r²SCAN+U single point, 5 runs (104 atoms, spin-polarised): from 68 s (2×2×2 k-mesh) to 5.3 min (32 k-points) on 16 vCPUs (AMD EPYC), summing to 15 min.", "r²SCAN+U single point, 2 runs (13 atoms, spin-polarised): 18 s (256 k-points) and 24 s (64 k-points) on 4 vCPUs (Intel Xeon 6975P-C).", "Together these used 11 vCPU-hours.", "Its runs, timed or not, include those on the perfect crystal."]}}